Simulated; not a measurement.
{"formula": "Ba2Ir3CuSb4", "space_group": "P-4m2", "property": "Mössbauer parameters", "of": {"nucleus": "193Ir"}, "method": {"name": "r²SCAN", "program": "dft", "known_error": "These runs use's own PAW data, which differ from the ground state's."}, "notes": ["Spin–orbit coupling is left out, which can move the gradients at and beside Ir and Sb. In our tests it moved some heavy elements' by next to nothing, and Bi's in Bi₂Se₃ by over half."], "values": {"sites": {"Ir1": {"isomer_shift_mm_per_s": -0.77, "quadrupole_splitting_mm_per_s": 1.05, "Vzz_1e21_V_per_m2": 6.79, "asymmetry": 0, "Vzz_axis": "along c"}, "Ir2": {"isomer_shift_mm_per_s": -0.11, "quadrupole_splitting_mm_per_s": -0.87, "Vzz_1e21_V_per_m2": -5.41, "asymmetry": 0.54, "Vzz_axis": "along c (towards a neighbouring Sb)"}}, "mean_isomer_shift_mm_per_s": -0.33}, "structure": {"cell": {"a": 4.731, "c": 10.419}, "sites": [["Ba", "2g", 0, 0.5, 0.2463], ["Ir", "1a", 0, 0, 0], ["Ir", "2g", 0, 0.5, 0.6167], ["Cu", "1b", 0.5, 0.5, 0], ["Sb", "1c", 0.5, 0.5, 0.5], ["Sb", "1d", 0, 0, 0.5], ["Sb", "2g", 0, 0.5, 0.875]], "relaxed_in": "r²SCAN", "starting_structure": "a calculated one from the Alexandria database"}, "ground_state": {"method": "r²SCAN", "program": "dft", "energy_above_hull_meV_per_atom": 63, "magnetic_order": "none"}, "notes_on_the_results": {"notes": ["The parameters are for atoms at rest. Velocities are for the γ ray of 73 keV. The splitting has the sign of eQVzz, for the ground level's tabulated quadrupole moment Q of +751 mb (Stone, IAEA, INDC(NDS)-0833, 2021). A site's number counts its element's sites in the structure's order.", "By Löwdin's projections in the DFT code, Ir1's d orbitals hold 8.30 electrons, and dxy + dx²−y² − (dxz + dyz)/2 − dz² is −0.09, with z along the axis of Vzz; Ir2's d orbitals hold 8.23 electrons, and dxy + dx²−y² − (dxz + dyz)/2 − dz² is −0.15, with z along the axis of Vzz. These counts move charge from anions to cations, so they compare only between sites with like neighbours, and to about 0.03 electron. A positive imbalance makes Vzz more positive, but uneven p orbitals, which aren't counted, often outweigh it.", "The isomer shift is against Ir metal, from the density at the nucleus by a straight line that is fitted to the measured shifts of 7 sites. So few sites make the known error itself unsure, and five of them are complex ions, which we calculated in salts of our own choice."]}, "run_times": {"this_property": ["r²SCAN single point with electric field gradients (10 atoms, 1,690 k-points): 2.2 min on 4 vCPUs (Intel Xeon).", "r²SCAN single point with electric field gradients on a coarser k-mesh as a check (10 atoms, 784 k-points): 51 s on 4 vCPUs (Intel Xeon).", "r²SCAN single point (10 atoms, 384 k-points): 52 s on 4 vCPUs (AMD EPYC).", "Together these used 16 vCPU-minutes."]}}